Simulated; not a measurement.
{"formula": "PdAuSe4", "space_group": "C2/m", "property": "Mössbauer parameters", "of": {"nucleus": "197Au"}, "method": {"name": "r²SCAN", "program": "dft", "known_error": "Those of linear gold(I) were 11 to 38% too small, and those of square-planar gold(III) up to 1.9 mm/s off, most of all where the measured one is near zero."}, "notes": ["Spin–orbit coupling is left out, which can move the gradients at and beside Au. In our tests it moved some heavy elements' by next to nothing, and Bi's in Bi₂Se₃ by over half."], "caution": "The crystal's structure or ground state is in some doubt; see the notes after the results.", "values": {"sites": {"Au": {"isomer_shift_mm_per_s": null, "quadrupole_splitting_mm_per_s": -1.95, "Vzz_1e21_V_per_m2": -18.3, "asymmetry": 0.05, "Vzz_axis": "towards a neighbouring Se"}}}, "structure": {"cell": {"a": 11.923, "b": 3.801, "c": 6.709, "beta": 124.31}, "sites": [["Pd", "2a", 0, 0, 0], ["Au", "2d", 0, 0.5, 0.5], ["Se", "4i", 0.1526, 0, 0.8489], ["Se", "4i", 0.3754, 0, 0.7019]], "relaxed_in": "r²SCAN", "starting_structure": "a calculated one from the Alexandria database"}, "ground_state": {"method": "r²SCAN", "program": "dft", "energy_above_hull_meV_per_atom": 70, "magnetic_order": "none"}, "notes_on_the_results": {"notes": ["The parameters are for atoms at rest. Velocities are for the γ ray of 77.3 keV. The splitting has the sign of eQVzz, for the ground level's tabulated quadrupole moment Q of +547 mb (Stone, IAEA, INDC(NDS)-0833, 2021).", "At Au the isomer shift comes out as +1.33 mm/s.", "By Löwdin's projections in the DFT code, Au's d orbitals hold 9.49 electrons, and dxy + dx²−y² − (dxz + dyz)/2 − dz² is +0.14, with z along the axis of Vzz. These counts move charge from anions to cations, so they compare only between sites with like neighbours, and to about 0.03 electron. A positive imbalance makes Vzz more positive, but uneven p orbitals, which aren't counted, often outweigh it.", "The isomer shift is against a source in Pt, from the density at the nucleus by a straight line that is fitted to the measured shifts of 12 sites. It misses those by nearly a fifth of their range, so the shift isn't given as a value.", "The remaining notes are on the crystal's structure and ground state.", "Another structure of this formula, one built by analogy with a form of PdAuTe₄, in space group P2/m, lies 66 meV per atom below the crystal."]}, "run_times": {"this_property": ["r²SCAN single point with electric field gradients (6 atoms, 3,600 k-points): 33 s on 16 vCPUs (Intel Xeon).", "r²SCAN single point with electric field gradients on a coarser k-mesh as a check (6 atoms, 1,701 k-points): 48 s on 4 vCPUs (Intel Xeon).", "r²SCAN single point (6 atoms, 675 k-points): 56 s on 4 vCPUs (Intel Xeon).", "Together these used 16 vCPU-minutes."]}}